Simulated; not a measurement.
{"formula": "MgP4O11", "space_group": "P2_1/c", "property": "Seebeck coefficient against doping and temperature", "of": {"carriers": "holes"}, "method": {"name": "Boltzmann equation at a constant relaxation time, on HSE06's bands with spin–orbit coupling, as our own script fitted them to its levels and r²SCAN's", "program": "The DFT code and BoltzTraP2 26.3.1", "known_error": "In our only tests with gaps over 1 eV in r²SCAN, on three oxides and TiCoSb, whose gaps reach 2.2 eV, it fell short of all 14 measured coefficients, typically by a third. Our checks add no k-points between the lines that a note describes, so a value can occasionally be off by several times what they show, above all where many bands cross near an edge, as in a supercell."}, "notes": ["Each mass is that of one parabolic band with as many holes and the same conductivity or Seebeck coefficient.", "While one sign of carrier conducts, the coefficient depends on how the relaxation time changes with energy, and not on its length. The second set of values has scattering in proportion to the density of states, which in doped crystals missed measurements by more, nearly always falling short, and sometimes had the wrong sign.", "The highest power factor is sought among the dopings of 10¹⁷ to 10²¹ per cm³ that give the coefficient the carriers' own sign, and leave the Fermi level within 0.5 eV of the gap.", "Doping only moves the Fermi level in the static crystal's bands, which is crude at 10²¹ per cm³. Phonon drag and polarons are left out, and whether the crystal can be so doped or so heated isn't calculated.", "The remaining notes are on the crystal's structure and ground state.", "The gap in r²SCAN is typically 20 to 30% too narrow, by our tests."], "caution": "Some of these results are doubtful; see the notes after them.", "structure": {"cell": {"a": 5.367, "b": 22.275, "c": 7.466, "beta": 110.93}, "sites": [["Mg", "4e", 0.0012, 0.114, 0.1343], ["P", "4e", 0.306, 0.5712, 0.8062], ["P", "4e", 0.3296, 0.1788, 0.5565], ["P", "4e", 0.3962, 0.5358, 0.2013], ["P", "4e", 0.4018, 0.1947, 0.9704], ["O", "4e", 0.0749, 0.5741, 0.6291], ["O", "4e", 0.095, 0.1559, 0.4023], ["O", "4e", 0.1946, 0.1811, 0.0504], ["O", "4e", 0.2101, 0.5467, 0.3011], ["O", "4e", 0.2281, 0.5448, 0.9723], ["O", "4e", 0.2599, 0.1941, 0.737], ["O", "4e", 0.344, 0.6624, 0.4775], ["O", "4e", 0.3442, 0.066, 0.2529], ["O", "4e", 0.4211, 0.6357, 0.8775], ["O", "4e", 0.4425, 0.0367, 0.7013], ["O", "4e", 0.4714, 0.2343, 0.5058]], "relaxed_in": "r²SCAN", "starting_structure": "a measured one from the Crystallography Open Database"}, "values": {"net_doping_per_cm3": [1e+18, 1e+19, 1e+20, 1e+21], "seebeck_coefficient_microvolt_per_K": {"300 K": [742, 543, 345, 144], "600 K": [776, 577, 378, 174], "900 K": [791, 592, 394, 190]}, "seebeck_coefficient_with_scattering_by_density_of_states_microvolt_per_K": {"300 K": [757, 559, 362, 168], "600 K": [794, 595, 396, 191], "900 K": [801, 602, 403, 197]}, "seebeck_coefficient_by_axis_microvolt_per_K": {"best conducting": {"300 K": [744, 546, 347, 145], "600 K": [777, 578, 380, 175], "900 K": [791, 593, 394, 190]}, "second": {"300 K": [null, null, null, null], "600 K": [null, null, null, null], "900 K": [null, null, null, null]}, "third": {"300 K": [null, null, null, null], "600 K": [null, null, null, null], "900 K": [null, null, null, null]}}, "conductivity_over_relaxation_time_1e18_per_ohm_m_s": {"300 K": [0.0055, 0.054, 0.54, 5.2], "600 K": [0.0048, 0.048, 0.48, 4.6], "900 K": [0.0041, 0.041, 0.41, 3.9]}, "conductivity_over_relaxation_time_by_axis_1e18_per_ohm_m_s": {"best conducting": {"300 K": [0.016, 0.16, 1.6, 15], "600 K": [0.014, 0.14, 1.4, 13], "900 K": [0.012, 0.12, 1.2, 11]}, "second": {"300 K": [null, null, null, null], "600 K": [null, null, null, null], "900 K": [null, null, null, null]}, "third": {"300 K": [null, null, null, null], "600 K": [null, null, null, null], "900 K": [null, null, null, null]}}, "fermi_level_below_the_valence_band_top_eV": {"300 K": [-0.17, -0.11, -0.05, 0.02], "600 K": [-0.38, -0.26, -0.14, 0.0], "900 K": [-0.6, -0.42, -0.24, -0.04]}, "conductivity_mass_in_electron_masses": {"300 K": [5.2, 5.2, 5.2, 5.4], "600 K": [5.9, 5.9, 5.9, 6.2], "900 K": [6.8, 6.8, 6.8, 7.2]}, "seebeck_mass_in_electron_masses": {"300 K": [6.8, 6.8, 6.7, 5.7], "600 K": [4.5, 4.5, 4.4, 3.8], "900 K": [3.3, 3.3, 3.3, 2.9]}, "highest_power_factor_over_relaxation_time_1e10_W_per_m_K2_s": {"300 K": 11, "600 K": 14, "900 K": 14}, "doping_at_that_power_factor_per_cm3": {"300 K": 7e+20, "600 K": 8e+20, "900 K": 9e+20}, "seebeck_coefficient_at_that_power_factor_microvolt_per_K": {"300 K": 181, "600 K": 192, "900 K": 197}, "gap_of_these_bands_eV": 7.3}, "ground_state": {"method": "r²SCAN", "program": "dft", "energy_above_hull_meV_per_atom": 0, "magnetic_order": "none"}, "notes_on_the_results": {"notes": ["The holes are so heavy that they may hop rather than move in bands, which the calculation assumes.", "The bands are r²SCAN's, corrected by a fit to HSE06's own levels at 35 k-points. Near the edges the fit misses a point that is left out of it by about 1 meV, on average.", "The bands have a gap of 7.30 eV, against a gap of 6.12 eV in r²SCAN with spin–orbit coupling.", "The sums count the calculated bands' states within 1.2 eV of the band edges, with BoltzTraP2's limit on the Fermi function's argument (fd._FD_XMAX) set to 60. For the second set, our script finds the mean squared velocity at each energy in bins of 0.005 meV, on up to eight randomly shifted k-meshes.", "BoltzTraP2 interpolated the bands from 828 k-points that symmetry leaves distinct, and misses further points near the edges by about 1 meV. The crystal's lattice planes lie up to 22.3 Å apart, so each k-point near a band edge was put on a line of 16 across the zone, at right angles to those planes. As a check, the sums were repeated with lines of half as many, and with a Fourier series that is smoother from one line to the next, each time with other random shifts. That changes the given tables of Seebeck coefficients and conductivities by 4% or less, with a coefficient's size taken as at least 86 μV/K and at most 500. Any that it changes by over 5%, or doesn't give, is null, as is an axis's coefficient wherever its conductivity is. So is any mass or power factor that rests on one, or itself changes by over 10%, or whose best doping isn't settled. The values along an axis are null wherever it conducts under 2% as well as the best, since the fit's errors of a few meV can exceed the bands' own dispersion along it.", "The values without an axis are for grains of all orientations side by side. In so low a symmetry the axes are the conductivity's principal ones, which are found anew at each doping and temperature. It can conduct under 5% as well along the second and along the third as it does at best, so the coefficient there is of little use."]}, "run_times": {"this_property": ["r²SCAN+SOC single point with band energies, 7 runs (64 atoms, 15 k-points): from 30 s (bands at 5 k-points) to 2.1 min (bands at 43 k-points) on 16 vCPUs, summing to 8.8 min.", "Gaussian-process model of a hybrid's correction to the bands, 3 runs: 1 to 2 s each on 4 vCPUs (AMD EPYC), summing to 5 s.", "HSE06+SOC single point with band energies, 5 runs (64 atoms, 9 k-points, bands at 6 k-points, light settings): 2.8 to 6.6 min each on 32 vCPUs, summing to 20 min.", "r²SCAN+SOC single point with band energies, 16 runs (64 atoms, 15 k-points): from 2.7 min (bands at 43 k-points) to 9.6 min (bands at 42 k-points) on 16 vCPUs (Intel Xeon), summing to 93 min.", "BoltzTraP2, band interpolation and Boltzmann transport, 3 runs (64 atoms, 30 bands): from 31 s (458 irreducible k-points) to 79 s (828 irreducible k-points) on 4 vCPUs (AMD EPYC), summing to 2.8 min.", "Together these used 38 vCPU-hours."]}}